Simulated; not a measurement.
{"formula": "C4H12FNO4Os", "space_group": "Aem2", "property": "Bader charges", "method": {"name": "r²SCAN+rVV10, with Bader's analysis of the density", "program": "our DFT code", "known_error": "In our tests on over 100 crystals, our DFT code's and VASP's mean charges of an element differed by 0.01 e in the median, and by about 0.3 e at most, in perchlorates, where our DFT code's match a calculation with all the electrons."}, "notes": ["Sites are numbered by element in the order of the structure's list, and are given only where an element's atoms differ by 0.05 e or more.", "A Bader charge is not an oxidation state: in a salt it's usually smaller, and in an alloy it also counts how the atoms share the space.", "Our own script averages the atoms' charges, and gives any maximum of the density on a bond between two like atoms of a non-metal or metalloid to those atoms.", "The values leave out spin–orbit coupling.", "The remaining notes are on the crystal's structure and ground state.", "In a crystal of molecules, the gap in r²SCAN+rVV10 was typically 35 to 45% narrower than by G₀W₀ in our tests."], "caution": "The crystal's structure or ground state is in some doubt; see the notes after the results.", "values": {"mean_charges_e": {"N": -1.06, "H": 0.09, "Os": 2.9, "C": 0.22, "O": -0.77, "F": -0.76}, "charges_of_unlike_sites_e": {"H1": 0.12, "H2": 0.1, "H3": 0.08, "H4": 0.07, "H5": 0.08, "H6": 0.09}, "mean_basin_volumes_Å3": {"N": 7.3, "H": 5.5, "Os": 10.9, "C": 9.1, "O": 17.1, "F": 14.7}}, "structure": {"cell": {"a": 6.887, "b": 11.395, "c": 10.643}, "sites": [["N", "4a", 0, 0, -0.0072], ["H", "8d", -0.0756, 0.1256, 0.3566], ["H", "8d", -0.0129, 0.1318, 0.6327], ["H", "8d", 0.258, 0.0971, 0.9727], ["H", "8d", 0.2133, -0.0083, 0.8513], ["H", "8d", 0.2066, 0.0472, 0.6291], ["H", "8d", 0.1627, 0.1546, 0.5107], ["Os", "4c", 0.4491, 0.25, 0.2612], ["C", "8d", 0.1484, 0.0582, 0.9117], ["C", "8d", 0.096, 0.0905, 0.5729], ["O", "4c", 0.3064, 0.25, 0.7301], ["O", "4c", 0.4568, 0.25, 0.4226], ["O", "8d", 0.3846, 0.1209, 0.1893], ["F", "4c", 0.1499, 0.25, 0.3003]], "relaxed_in": "r²SCAN+rVV10", "starting_structure": "a measured one from the Crystallography Open Database"}, "ground_state": {"method": "r²SCAN+rVV10", "program": "our DFT code", "energy_above_hull_meV_per_atom": 310, "magnetic_order": "none"}, "notes_on_the_results": {"notes": ["The basins leave out 3% of the cell, where the density is under 0.001 electrons per bohr³.", "The remaining notes are on the crystal's structure and ground state.", "The crystal's relaxation moved far from the starting structure."]}, "run_times": {"this_property": ["Our DFT code, r²SCAN+rVV10 single point with Bader charges (46 atoms, 96 k-points): 28 s on 16 vCPUs (Intel Xeon)."]}}